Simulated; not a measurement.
{"formula": "BaBiNbO6", "space_group": "P-31c", "property": "Seebeck coefficient against doping and temperature", "of": {"carriers": "holes"}, "method": {"name": "Boltzmann equation at a constant relaxation time, on HSE06's bands with spin–orbit coupling", "program": "The DFT code and BoltzTraP2 26.3.1", "known_error": "In our only tests with gaps over 1 eV in r²SCAN, on three oxides and TiCoSb, whose gaps reach 2.2 eV, it fell short of all 14 measured coefficients, typically by a third. Our tests had bands that were fitted to HSE06's levels at fewer k-points. Our checks add no k-points between the lines that a note describes, so a value can occasionally be off by several times what they show, above all where many bands cross near an edge, as in a supercell."}, "notes": ["Each mass is that of one parabolic band with as many holes and the same conductivity or Seebeck coefficient.", "The values without an axis are for grains of all orientations side by side.", "While one sign of carrier conducts, the coefficient depends on how the relaxation time changes with energy, and not on its length. The second set of values has scattering in proportion to the density of states, which in doped crystals missed measurements by more, nearly always falling short, and sometimes had the wrong sign.", "Doping only moves the Fermi level in the static crystal's bands, which is crude at 10²¹ per cm³. Phonon drag and polarons are left out, and whether the crystal can be so doped or so heated isn't calculated.", "The remaining notes are on the crystal's structure and ground state.", "The gap in r²SCAN is typically 20 to 30% too narrow, by our tests."], "caution": "Some of these results are doubtful; see the notes after them.", "structure": {"cell": {"a": 5.521, "c": 11.337}, "sites": [["Ba", "2b", 0, 0, 0], ["Bi", "2c", "1/3", "2/3", 0.25], ["Nb", "2d", "2/3", "1/3", 0.25], ["O", "12i", 0.0138, 0.3982, 0.6489]], "relaxed_in": "r²SCAN", "starting_structure": "a calculated one from the Alexandria database"}, "values": {"net_doping_per_cm3": [1e+18, 1e+19, 1e+20, 1e+21], "seebeck_coefficient_microvolt_per_K": {"300 K": [792, 594, 397, 209], "600 K": [883, 685, 487, 291], "900 K": [911, 713, 514, 316]}, "seebeck_coefficient_with_scattering_by_density_of_states_microvolt_per_K": {"300 K": [730, 532, 335, 159], "600 K": [879, 680, 483, 293], "900 K": [917, 718, 520, 323]}, "seebeck_coefficient_by_axis_microvolt_per_K": {"a": {"300 K": [796, 597, 400, 211], "600 K": [886, 688, 490, 294], "900 K": [914, 716, 518, 319]}, "c": {"300 K": [787, 588, 391, 205], "600 K": [878, 679, 481, 285], "900 K": [null, null, null, null]}}, "conductivity_over_relaxation_time_1e18_per_ohm_m_s": {"300 K": [0.0028, 0.028, 0.27, 2.4], "600 K": [0.0019, 0.018, 0.18, 1.8], "900 K": [0.0016, 0.016, 0.16, 1.6]}, "conductivity_over_relaxation_time_by_axis_1e18_per_ohm_m_s": {"a": {"300 K": [0.0027, 0.026, 0.26, 2.3], "600 K": [0.0018, 0.018, 0.18, 1.8], "900 K": [0.0016, 0.016, 0.16, 1.6]}, "c": {"300 K": [0.003, 0.03, 0.29, 2.5], "600 K": [0.0019, 0.019, 0.19, 1.8], "900 K": [null, null, null, null]}}, "fermi_level_below_the_valence_band_top_eV": {"300 K": [-0.18, -0.12, -0.06, 0.0], "600 K": [-0.42, -0.3, -0.18, -0.06], "900 K": [-0.67, -0.49, -0.32, -0.13]}, "conductivity_mass_in_electron_masses": {"300 K": [10, 10, 10, 12], "600 K": [15, 15, 15, 16], "900 K": [17, 17, 17, 17]}, "seebeck_mass_in_electron_masses": {"300 K": [10, 10, 10, 10], "600 K": [10, 10, 10, 10], "900 K": [8.5, 8.5, 8.5, 8.3]}, "highest_power_factor_over_relaxation_time_1e10_W_per_m_K2_s": {"300 K": 10, "600 K": 15, "900 K": 16}, "doping_at_that_power_factor_per_cm3": {"300 K": 1e+21, "600 K": 1e+21, "900 K": 1e+21}, "seebeck_coefficient_at_that_power_factor_microvolt_per_K": {"300 K": 209, "600 K": 291, "900 K": 316}, "gap_of_these_bands_eV": 2.87}, "ground_state": {"method": "r²SCAN", "program": "dft", "energy_above_hull_meV_per_atom": 62, "magnetic_order": "none"}, "notes_on_the_results": {"notes": ["The holes are so heavy that they may hop rather than move in bands, which the calculation assumes.", "HSE06's levels were calculated at every k-point. A rough fit to them, from r²SCAN's bands, served only to choose the first of those k-points.", "The bands have a gap of 2.87 eV, against a gap of 1.98 eV in r²SCAN with spin–orbit coupling.", "Within 0.3 eV of their top, the valence bands have maxima at a point near k = (0.67, −0.33, 0.44) (2 valleys), at Γ (one valley, 0.04 eV lower), at Γ (one valley, 0.06 eV lower), at a point near k = (0.33, 0.33, 0.14) (2 valleys, 0.07 eV lower) and further off at other points. Here k is in the reciprocal axes of the conventional cell. Valleys with a barrier of under 15 meV between them count as one. Where two bands cross, the interpolation can make the crossing look like a valley.", "The sums count the calculated bands' states within 1.2 eV of the band edges, with BoltzTraP2's limit on the Fermi function's argument (fd._FD_XMAX) set to 60. For the second set, our script finds the mean squared velocity at each energy in bins of 0.005 meV, on up to eight randomly shifted k-meshes.", "BoltzTraP2 interpolated the bands from 157 k-points that symmetry leaves distinct, and misses further points near the edges by about 2 meV. The crystal's lattice planes lie up to 11.3 Å apart, so each k-point near a band edge was put on a line of 16 across the zone, at right angles to those planes. As a check, the sums were repeated with lines of half as many, and with a Fourier series that is smoother from one line to the next, each time with other random shifts. That changes the given tables of Seebeck coefficients and conductivities by 5% or less, with a coefficient's size taken as at least 86 μV/K and at most 500. Any that it changes by over 5%, or doesn't give, is null, as is an axis's coefficient wherever its conductivity is. So is any mass or power factor that rests on one, or itself changes by over 10%, or whose best doping isn't settled.", "The highest power factor is sought among the dopings of 10¹⁷ to 10²¹ per cm³ that give the coefficient the carriers' own sign, and leave the Fermi level within 0.5 eV of the gap. At 300, 600 and 900 K it is still rising at one of those limits."]}, "run_times": {"this_property": ["r²SCAN+SOC single point with band energies, 4 runs (18 atoms, 32 k-points): from 11 s (bands at 4 k-points) to 38 s (bands at 54 k-points) on 16 vCPUs, summing to 81 s.", "Gaussian-process model of a hybrid's correction to the bands, 4 runs: 1 to 3 s each on 4 vCPUs (Intel Xeon), summing to 9 s.", "HSE06+SOC single point with band energies, 4 runs (18 atoms, 18 k-points, light settings): from 81 s (bands at 9 k-points) to 1.9 min (bands at 12 k-points) on 32 vCPUs (Intel Xeon), summing to 7.0 min.", "HSE06+SOC single point with band energies, 4 runs (18 atoms, 18 k-points, light settings): from 6.0 min (bands at 55 k-points) to 10 min (bands at 56 k-points) on 32 vCPUs (Intel Xeon), summing to 33 min.", "BoltzTraP2, band interpolation and Boltzmann transport, 3 runs (18 atoms, 18 bands): from 16 s (81 irreducible k-points) to 21 s (157 irreducible k-points) on 4 vCPUs (Intel Xeon), summing to 55 s.", "BoltzTraP2, band interpolation and search for valleys (18 atoms, 18 bands, 46 irreducible k-points): 2 s on 4 vCPUs (Intel Xeon).", "Together these used 22 vCPU-hours."]}}